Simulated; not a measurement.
{"formula": "Gd2CuO4", "space_group": "I4/mmm", "property": "a calculation that gave no result", "of": "the electronic and static permittivities, Born charges and optical vibrations at Γ", "method": {"name": "the dielectric response, starting from the crystal as relaxed in HSE06+D3", "program": "our DFT code", "in_general": "Perturbation theory gives the electronic permittivity and, except in most magnets, the Born charges. Where it can't take the ground state's functional, another stands in. Harmonic vibrations give the ions' part. Against measurements, r²SCAN's electronic permittivity was typically 5% off (HSE06's 2%), at worst 31% high or 66% low, and the top frequency 3%. Across 120 crystals, r²SCAN's static permittivity was typically 4% off below 20, and 21% above. Our DFT code gives the electrons' response and force constants. A repeat uses VASP. Our own scripts take slopes where runs give only forces or Berry phases, impose symmetry and sum rules, find the modes, and apply Gonze and Lee's formulas."}, "notes": ["Its times may leave out other runs that it had begun."], "structure": {"cell": {"a": 3.853, "c": 11.683}, "sites": [["Gd", "4e", 0, 0, 0.3505], ["Cu", "2a", 0, 0, 0], ["O", "4c", 0, 0.5, 0], ["O", "4d", 0, 0.5, 0.25]], "relaxed_in": "HSE06+D3", "starting_structure": "a calculated one from the Materials Project"}, "notes_on_the_results": {"notes": ["The electrons did not reach self-consistency."]}, "run_times": {"this_calculation": ["Our DFT code, HSE06 single point, with its SCF unconverged, 2 runs (14 atoms, 48 k-points, spin-polarised): 64 s to 2.5 min each on 16 vCPUs (AMD EPYC)."]}}